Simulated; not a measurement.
{"formula": "CaZnF4", "space_group": "I4_1/amd", "property": "refractive index and optical absorption", "method": {"name": "r²SCAN by independent particles, moved to HSE06's gap, without excitons, local fields, phonons or spin–orbit coupling", "program": "dft", "known_error": "In our tests on 54 crystals with direct gaps over 1.2 eV, it missed the refractive index measured below the gap by 3% on average, while Abbe numbers were about a quarter too high, and absorption near the edge was often only half the measured."}, "notes": ["The onsets rest on HSE06's gap, which is too narrow in such halides, and leave out excitons, which lower a real edge and so take back part of that error. In our tests on five, that gap lay from 1.5 eV under the measured edge of absorption to 0.3 above it.", "The remaining notes are on the crystal's structure and ground state.", "The gap of a halide in r²SCAN is typically 25 to 35% too narrow, by our tests."], "values": {"refractive_index_at_long_wavelengths": 1.42, "electronic_permittivity": 2.02, "refractive_index_at_589_nm": 1.43, "refractive_index_at_589_nm_by_polarisation": {"across c": 1.42, "along c": 1.45}, "birefringence_at_long_wavelengths": 0.023, "birefringence_at_589_nm": 0.024, "abbe_number": 91, "onset_of_direct_absorption_at_1_per_μm_eV": 7.36, "onset_above_band_gap_eV": 0.03, "onset_of_direct_absorption_at_10_per_μm_eV": 8.48, "direct_absorption_at_589_nm_per_μm": 0, "efficiency_of_an_ideal_solar_cell_0.5_μm_thick_by_direct_absorption_percent": 0.0}, "measured": ["Measured on CaZnF4 (I41/a): refractive index 1.465 (at 589 nm, in the basal plane).", "Measured on CaZnF4 (I41/a): refractive index 1.455 (at 589 nm, along c).", "Measured on CaZnF4 (I41/a): refractive index 1.465 (at 589 nm, middle principal value).", "Measured on CaZnF4 (I41/a): refractive index 1.455 (at 589 nm, least principal value)."], "structure": {"origin_choice": 2, "cell": {"a": 7.161, "c": 6.854}, "sites": [["Ca", "4a", 0, 0.75, 0.125], ["Zn", "4b", 0, 0.25, 0.375], ["F", "16h", 0, 0.0639, 0.1788]], "relaxed_in": "r²SCAN", "starting_structure": "a calculated one from the Alexandria database"}, "ground_state": {"method": "r²SCAN", "program": "dft", "energy_above_hull_meV_per_atom": 79, "magnetic_order": "none"}, "notes_on_the_results": {"notes": ["Every transition is moved up by 1.73 eV, which makes the least direct gap 7.33 eV, as in HSE06. That is also its band gap.", "The transition across r²SCAN's least direct gap, at Γ, is allowed: its Kane energy 2|p|²/m is 1.42 eV, as a mean over polarisations (2.1 across c and 0.00 along c). That is summed over the 2 transitions within about 0.03 eV of the lowest.", "Some polarisation reaches 1 per μm at 7.35 eV, and at 7.72 eV all of them do, a spread of 0.38 eV. By axis, it is first reached at 7.35 eV across c and 7.72 eV along c.", "Up to 14 eV, the mean ε₂, smoothed by 0.1 eV, has peaks of 0.71 at 9.8 eV and 2.8 at 13.5 eV.", "The remaining notes are on the crystal's structure and ground state.", "Another structure of this formula, a measured one (COD 1529060) in space group I4_1/a, lies 66 meV per atom below the crystal."]}, "run_times": {"this_property": ["HSE06 single point with band energies (12 atoms, 3×3×3 k-mesh, bands at 5 k-points): 14 s on 16 vCPUs (AMD EPYC).", "r²SCAN single point with independent-particle optics (12 atoms, 5×5×5 k-mesh, 101 bands, k·p interpolation between the k-points): 34 s on 4 vCPUs (AMD EPYC).", "r²SCAN single point with independent-particle optics (12 atoms, 5×5×5 k-mesh, 1 k-point for the optics, 36 empty bands): 9 s on 4 vCPUs (AMD EPYC).", "Together these used 6.6 vCPU-minutes."]}}